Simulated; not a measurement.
{"series": "A free film of a compound in the phase tetragonal (P4₂/nmc) with (101) faces, 5 layers of cations thick, at its crystal's own lattice, with 1 × (3 O replaced by 2 N) on each face of the cell", "what_changes": "the compound", "about": "These values are gathered from the members' own records, and the series may have further members that aren't given here. A pair of members is compared in the methods that have both. The methods disagree on it if two put it in opposite orders, each by more than any stated margin, and it's otherwise too close to tell if one is within that margin. Signs are counted likewise. A percentage is null where the mean size is within the margin. Agreement between methods doesn't show that they're right.", "quantities": [{"quantity": "the mean surface energy of its two faces, against free NH3 and H2O at 0 K, in J/m²", "methods_and_checks": ["Single points, in VASP unless another code is named, on r²SCAN+rVV10 structures that the learned potential PET-MAD searched, at 0 K with static nuclei. One-shot HSE06 is HSE06's energy and levels on r²SCAN+rVV10's orbitals, without self-consistency. It hasn't been checked against measurements. A search with twice the effort, from another seed, found a lower form, by over 0.02 J/m², in 3 of 34 films with an ending or moved ions that keep their phase. The largest gain was 0.09 J/m², or 8% of their mean surface energy. The records give the forms so found, but a film with no such start may have missed as much."], "members": [{"member": "HfO2", "note": "A film that we count as having left this phase is 0.12 J/m² lower in r²SCAN+rVV10. Any faces with which it leaves its phase are passed over, so its faces needn't be those that it has at other thicknesses. The bare film that its change counts from is only metastable, 0.09 J/m² over one that has left the phase, in r²SCAN+rVV10.", "r²SCAN+rVV10": 3.417, "r²SCAN": 3.118, "PBEsol": 2.879, "LDA": 3.287, "one-shot HSE06": 2.828}, {"member": "ZrO2", "note": "A film that we count as having left this phase is 0.01 J/m² lower in r²SCAN+rVV10.", "r²SCAN+rVV10": 3.213, "r²SCAN": 2.929, "PBEsol": 2.725, "LDA": 3.147, "one-shot HSE06": 2.684}, {"member": "Hf0.5Zr0.5O2", "note": "A film that we count as having left this phase is 0.03 J/m² lower in r²SCAN+rVV10. The bare film that its change counts from is only metastable, 0.03 J/m² over one that has left the phase, in r²SCAN+rVV10.", "r²SCAN+rVV10": 3.283, "r²SCAN": 2.985, "PBEsol": 2.781, "LDA": 3.205, "one-shot HSE06": 2.719}], "agreement": {"margin": 0.02, "all methods": {"on_each_member's_sign": {"agree": 3, "disagree": 0}, "on_each_pair's_order": {"agree": 3, "disagree": 0}}, "r²SCAN against r²SCAN+rVV10": {"on_each_member's_sign": {"agree": 3, "disagree": 0}, "on_each_pair's_order": {"agree": 3, "disagree": 0}, "mean_difference": -0.294, "mean_absolute_difference_as_percent_of_the_mean_size": 8.9, "mean_absolute_difference_in_changes_between_members_as_percent_of_their_mean_size": 7.4}, "PBEsol against r²SCAN+rVV10": {"on_each_member's_sign": {"agree": 3, "disagree": 0}, "on_each_pair's_order": {"agree": 3, "disagree": 0}, "mean_difference": -0.509, "mean_absolute_difference_as_percent_of_the_mean_size": 15.4, "mean_absolute_difference_in_changes_between_members_as_percent_of_their_mean_size": 24.5}, "LDA against r²SCAN+rVV10": {"on_each_member's_sign": {"agree": 3, "disagree": 0}, "on_each_pair's_order": {"agree": 3, "disagree": 0}, "mean_difference": -0.0913, "mean_absolute_difference_as_percent_of_the_mean_size": 2.8, "mean_absolute_difference_in_changes_between_members_as_percent_of_their_mean_size": 31.4}, "one-shot HSE06 against r²SCAN+rVV10": {"on_each_member's_sign": {"agree": 3, "disagree": 0}, "on_each_pair's_order": {"agree": 3, "disagree": 0}, "mean_difference": -0.561, "mean_absolute_difference_as_percent_of_the_mean_size": 17.0, "mean_absolute_difference_in_changes_between_members_as_percent_of_their_mean_size": 29.4}}}, {"quantity": "the film's energy over the compound's usual crystal, against free NH3 and H2O at 0 K, in meV per cation", "methods_and_checks": ["Single points, in VASP unless another code is named, on r²SCAN+rVV10 structures that the learned potential PET-MAD searched, at 0 K with static nuclei. One-shot HSE06 is HSE06's energy and levels on r²SCAN+rVV10's orbitals, without self-consistency. It hasn't been checked against measurements. A search with twice the effort, from another seed, found a lower form, by over 0.02 J/m², in 3 of 34 films with an ending or moved ions that keep their phase. The largest gain was 0.09 J/m², or 8% of their mean surface energy. The records give the forms so found, but a film with no such start may have missed as much."], "members": [{"member": "HfO2", "note": "A film that we count as having left this phase is 0.12 J/m² lower in r²SCAN+rVV10. Any faces with which it leaves its phase are passed over, so its faces needn't be those that it has at other thicknesses. The bare film that its change counts from is only metastable, 0.09 J/m² over one that has left the phase, in r²SCAN+rVV10.", "r²SCAN+rVV10": 1081.2, "r²SCAN": 1017.6, "PBEsol": 938.0, "LDA": 1031.8, "one-shot HSE06": 944.4}, {"member": "ZrO2", "note": "A film that we count as having left this phase is 0.01 J/m² lower in r²SCAN+rVV10.", "r²SCAN+rVV10": 972.8, "r²SCAN": 911.2, "PBEsol": 852.0, "LDA": 948.0, "one-shot HSE06": 858.3}, {"member": "Hf0.5Zr0.5O2", "note": "A film that we count as having left this phase is 0.03 J/m² lower in r²SCAN+rVV10. The bare film that its change counts from is only metastable, 0.03 J/m² over one that has left the phase, in r²SCAN+rVV10.", "r²SCAN+rVV10": 1018.6, "r²SCAN": 954.0, "PBEsol": 889.3, "LDA": 986.4, "one-shot HSE06": 891.0}], "agreement": {"margin": 3.0, "all methods": {"on_each_member's_sign": {"agree": 3, "disagree": 0}, "on_each_pair's_order": {"agree": 3, "disagree": 0}}, "r²SCAN against r²SCAN+rVV10": {"on_each_member's_sign": {"agree": 3, "disagree": 0}, "on_each_pair's_order": {"agree": 3, "disagree": 0}, "mean_difference": -63.3, "mean_absolute_difference_as_percent_of_the_mean_size": 6.2, "mean_absolute_difference_in_changes_between_members_as_percent_of_their_mean_size": 2.8}, "PBEsol against r²SCAN+rVV10": {"on_each_member's_sign": {"agree": 3, "disagree": 0}, "on_each_pair's_order": {"agree": 3, "disagree": 0}, "mean_difference": -131.0, "mean_absolute_difference_as_percent_of_the_mean_size": 12.8, "mean_absolute_difference_in_changes_between_members_as_percent_of_their_mean_size": 20.7}, "LDA against r²SCAN+rVV10": {"on_each_member's_sign": {"agree": 3, "disagree": 0}, "on_each_pair's_order": {"agree": 3, "disagree": 0}, "mean_difference": -35.5, "mean_absolute_difference_as_percent_of_the_mean_size": 3.5, "mean_absolute_difference_in_changes_between_members_as_percent_of_their_mean_size": 22.7}, "one-shot HSE06 against r²SCAN+rVV10": {"on_each_member's_sign": {"agree": 3, "disagree": 0}, "on_each_pair's_order": {"agree": 3, "disagree": 0}, "mean_difference": -126.0, "mean_absolute_difference_as_percent_of_the_mean_size": 12.3, "mean_absolute_difference_in_changes_between_members_as_percent_of_their_mean_size": 20.6}}}, {"quantity": "the film's gap, in eV", "methods_and_checks": ["Single points, in VASP unless another code is named, on r²SCAN+rVV10 structures that the learned potential PET-MAD searched, at 0 K with static nuclei. One-shot HSE06 is HSE06's energy and levels on r²SCAN+rVV10's orbitals, without self-consistency. The crystals' ionisation energies in HSE06, one-shot or self-consistent, against 9 from photoemission on oxides and GaN: 7% off on average (our mark is 10%), and 3 are too large in size; the changes between them are 71% off (mark 50%), and 24 of 27 go the right way. This missed our marks. A search with twice the effort, from another seed, found a lower form, by over 0.02 J/m², in 3 of 34 films with an ending or moved ions that keep their phase. The largest gain was 0.09 J/m², or 8% of their mean surface energy. The records give the forms so found, but a film with no such start may have missed as much. One-shot gaps are wider than self-consistent ones by 10% in TiO2, 32% in CeO2, and within 5% of them in our other compounds that had both."], "members": [{"member": "HfO2", "note": "A film that we count as having left this phase is 0.12 J/m² lower in r²SCAN+rVV10. Any faces with which it leaves its phase are passed over, so its faces needn't be those that it has at other thicknesses. The bare film that its change counts from is only metastable, 0.09 J/m² over one that has left the phase, in r²SCAN+rVV10.", "r²SCAN+rVV10": 3.75, "one-shot HSE06": 4.74}, {"member": "ZrO2", "note": "A film that we count as having left this phase is 0.01 J/m² lower in r²SCAN+rVV10.", "r²SCAN+rVV10": 3.69, "one-shot HSE06": 4.72}, {"member": "Hf0.5Zr0.5O2", "note": "A film that we count as having left this phase is 0.03 J/m² lower in r²SCAN+rVV10. The bare film that its change counts from is only metastable, 0.03 J/m² over one that has left the phase, in r²SCAN+rVV10.", "r²SCAN+rVV10": 3.84, "one-shot HSE06": 4.84}], "agreement": {"margin": 0.05, "one-shot HSE06 against r²SCAN+rVV10": {"on_each_member's_sign": {"agree": 3, "disagree": 0}, "on_each_pair's_order": {"agree": 2, "disagree": 0, "too_close_to_tell": 1}, "mean_difference": 1.01, "mean_absolute_difference_as_percent_of_the_mean_size": 26.8, "mean_absolute_difference_in_changes_between_members_as_percent_of_their_mean_size": 26.7}}}, {"quantity": "the crystal's ionisation energy through the film's faces, as their mean, in eV", "methods_and_checks": ["Single points, in VASP unless another code is named, on r²SCAN+rVV10 structures that the learned potential PET-MAD searched, at 0 K with static nuclei. One-shot HSE06 is HSE06's energy and levels on r²SCAN+rVV10's orbitals, without self-consistency. The crystals' ionisation energies in HSE06, one-shot or self-consistent, against 9 from photoemission on oxides and GaN: 7% off on average (our mark is 10%), and 3 are too large in size; the changes between them are 71% off (mark 50%), and 24 of 27 go the right way. This missed our marks. A search with twice the effort, from another seed, found a lower form, by over 0.02 J/m², in 3 of 34 films with an ending or moved ions that keep their phase. The largest gain was 0.09 J/m², or 8% of their mean surface energy. The records give the forms so found, but a film with no such start may have missed as much. One-shot gaps are wider than self-consistent ones by 10% in TiO2, 32% in CeO2, and within 5% of them in our other compounds that had both."], "members": [{"member": "HfO2", "note": "A film that we count as having left this phase is 0.12 J/m² lower in r²SCAN+rVV10. Any faces with which it leaves its phase are passed over, so its faces needn't be those that it has at other thicknesses. The bare film that its change counts from is only metastable, 0.09 J/m² over one that has left the phase, in r²SCAN+rVV10.", "r²SCAN+rVV10": 7.65, "one-shot HSE06": 8.36}, {"member": "ZrO2", "note": "A film that we count as having left this phase is 0.01 J/m² lower in r²SCAN+rVV10.", "r²SCAN+rVV10": 7.11, "one-shot HSE06": 7.82}, {"member": "Hf0.5Zr0.5O2", "note": "A film that we count as having left this phase is 0.03 J/m² lower in r²SCAN+rVV10. The bare film that its change counts from is only metastable, 0.03 J/m² over one that has left the phase, in r²SCAN+rVV10.", "r²SCAN+rVV10": 7.31, "one-shot HSE06": 8.01}], "agreement": {"margin": 0.05, "one-shot HSE06 against r²SCAN+rVV10": {"on_each_member's_sign": {"agree": 3, "disagree": 0}, "on_each_pair's_order": {"agree": 3, "disagree": 0}, "mean_difference": 0.707, "mean_absolute_difference_as_percent_of_the_mean_size": 9.6, "mean_absolute_difference_in_changes_between_members_as_percent_of_their_mean_size": 1.9}}}, {"quantity": "the energy of the change from the bare film, against free NH3 and H2O at 0 K, in eV for each (3 O replaced by 2 N)", "methods_and_checks": ["Single points, in VASP unless another code is named, on r²SCAN+rVV10 structures that the learned potential PET-MAD searched, at 0 K with static nuclei. One-shot HSE06 is HSE06's energy and levels on r²SCAN+rVV10's orbitals, without self-consistency. It hasn't been checked against measurements. A search with twice the effort, from another seed, found a lower form, by over 0.02 J/m², in 3 of 34 films with an ending or moved ions that keep their phase. The largest gain was 0.09 J/m², or 8% of their mean surface energy. The records give the forms so found, but a film with no such start may have missed as much."], "members": [{"member": "HfO2", "note": "A film that we count as having left this phase is 0.12 J/m² lower in r²SCAN+rVV10. Any faces with which it leaves its phase are passed over, so its faces needn't be those that it has at other thicknesses. The bare film that its change counts from is only metastable, 0.09 J/m² over one that has left the phase, in r²SCAN+rVV10.", "r²SCAN+rVV10": 5.19, "r²SCAN": 5.03, "PBEsol": 4.568, "LDA": 5.05, "one-shot HSE06": 4.534}, {"member": "ZrO2", "note": "A film that we count as having left this phase is 0.01 J/m² lower in r²SCAN+rVV10.", "r²SCAN+rVV10": 4.973, "r²SCAN": 4.798, "PBEsol": 4.353, "LDA": 4.928, "one-shot HSE06": 4.325}, {"member": "Hf0.5Zr0.5O2", "note": "A film that we count as having left this phase is 0.03 J/m² lower in r²SCAN+rVV10. The bare film that its change counts from is only metastable, 0.03 J/m² over one that has left the phase, in r²SCAN+rVV10.", "r²SCAN+rVV10": 4.996, "r²SCAN": 4.809, "PBEsol": 4.403, "LDA": 4.954, "one-shot HSE06": 4.331}], "agreement": {"margin": 0.03, "all methods": {"on_each_member's_sign": {"agree": 3, "disagree": 0}, "on_each_pair's_order": {"agree": 2, "disagree": 0, "too_close_to_tell": 1}}, "r²SCAN against r²SCAN+rVV10": {"on_each_member's_sign": {"agree": 3, "disagree": 0}, "on_each_pair's_order": {"agree": 2, "disagree": 0, "too_close_to_tell": 1}, "mean_difference": -0.174, "mean_absolute_difference_as_percent_of_the_mean_size": 3.4, "mean_absolute_difference_in_changes_between_members_as_percent_of_their_mean_size": 12.4}, "PBEsol against r²SCAN+rVV10": {"on_each_member's_sign": {"agree": 3, "disagree": 0}, "on_each_pair's_order": {"agree": 2, "disagree": 0, "too_close_to_tell": 1}, "mean_difference": -0.612, "mean_absolute_difference_as_percent_of_the_mean_size": 12.1, "mean_absolute_difference_in_changes_between_members_as_percent_of_their_mean_size": 13.4}, "LDA against r²SCAN+rVV10": {"on_each_member's_sign": {"agree": 3, "disagree": 0}, "on_each_pair's_order": {"agree": 2, "disagree": 0, "too_close_to_tell": 1}, "mean_difference": -0.0757, "mean_absolute_difference_as_percent_of_the_mean_size": 1.5, "mean_absolute_difference_in_changes_between_members_as_percent_of_their_mean_size": 45.2}, "one-shot HSE06 against r²SCAN+rVV10": {"on_each_member's_sign": {"agree": 3, "disagree": 0}, "on_each_pair's_order": {"agree": 2, "disagree": 0, "too_close_to_tell": 1}, "mean_difference": -0.656, "mean_absolute_difference_as_percent_of_the_mean_size": 13.0, "mean_absolute_difference_in_changes_between_members_as_percent_of_their_mean_size": 7.8}}}, {"quantity": "the mean surface stress, in N/m", "methods_and_checks": ["Single points, in VASP unless another code is named, on r²SCAN+rVV10 structures that the learned potential PET-MAD searched, at 0 K with static nuclei. One-shot HSE06 is HSE06's energy and levels on r²SCAN+rVV10's orbitals, without self-consistency. It hasn't been checked against measurements. A search with twice the effort, from another seed, found a lower form, by over 0.02 J/m², in 3 of 34 films with an ending or moved ions that keep their phase. The largest gain was 0.09 J/m², or 8% of their mean surface energy. The records give the forms so found, but a film with no such start may have missed as much."], "members": [{"member": "HfO2", "note": "A film that we count as having left this phase is 0.12 J/m² lower in r²SCAN+rVV10. Any faces with which it leaves its phase are passed over, so its faces needn't be those that it has at other thicknesses. The bare film that its change counts from is only metastable, 0.09 J/m² over one that has left the phase, in r²SCAN+rVV10.", "r²SCAN+rVV10": 5.06}, {"member": "ZrO2", "note": "A film that we count as having left this phase is 0.01 J/m² lower in r²SCAN+rVV10.", "r²SCAN+rVV10": 4.1}, {"member": "Hf0.5Zr0.5O2", "note": "A film that we count as having left this phase is 0.03 J/m² lower in r²SCAN+rVV10. The bare film that its change counts from is only metastable, 0.03 J/m² over one that has left the phase, in r²SCAN+rVV10.", "r²SCAN+rVV10": 4.46}]}]}